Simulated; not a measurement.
{"formula": "Bi2MgO4", "space_group": "C2/m", "property": "point defect", "of": {"defect": "Bi vacancy"}, "method": {"name": "r²SCAN supercell at one k-point, searched from several starting structures in PBEsol, corrected for its size, and set against HSE06's band edges", "program": "VASP 6.6.1, with our DFT code for the band edges and the permittivity, and pydefect 0.10.1 for the correction", "known_error": "This sort of defect wasn't checked systematically, but donors' levels deeper than 0.1 eV were 0.4 eV from measured ones on average, and anion vacancies' 0.6 eV, and localised holes were up to 0.8 eV too deep; formation energies were 0.5 eV off for Schottky and Frenkel pairs, nearly all in halides, and a like calculation of neutral oxygen vacancies was 0.8 eV off."}, "notes": ["Charges from +3 to −3 were calculated, in a supercell of 56 atoms whose images lie 9.5 Å apart. There, at one mean-value k-point, away from Γ, VASP relaxed 51 defect structures with PBEsol, and then, with r²SCAN, the best at each charge that the defect held. A relaxation stops, often at its first step in the second functional, once it is predicted to gain under 4 meV more in the first or 8 meV in the second, and that gain is counted. One that runs out of steps may have up to 50 meV left. The size correction (after Kumagai and Oba) uses a static permittivity of 8 to 42 by axis."], "caution": "Some of these results are doubtful; see the notes after them.", "values": {"host_band_gap_eV": 3.23, "stable_charges": [3, 2, 1, 0, -1, -2, -3], "transition_levels": [{"charges": "+3/+2", "above_valence_band_eV": 0.08, "below_conduction_band_eV": 3.15}, {"charges": "+2/+1", "above_valence_band_eV": 0.62, "below_conduction_band_eV": 2.61}, {"charges": "+1/0", "above_valence_band_eV": 0.85, "below_conduction_band_eV": 2.38}, {"charges": "0/-1", "above_valence_band_eV": 0.93, "below_conduction_band_eV": 2.3}, {"charges": "-1/-2", "above_valence_band_eV": 1.08, "below_conduction_band_eV": 2.15}, {"charges": "-2/-3", "above_valence_band_eV": 1.21, "below_conduction_band_eV": 2.02, "kind": "hole localised at the defect"}], "formation_energy_with_fermi_level_at_valence_band_top_eV": {"+3": 2.27, "+2": 2.35, "+1": 2.97, "0": 3.81, "-1": 4.74, "-2": 5.82, "-3": 7.03}, "formation_energy_with_fermi_level_in_mid_gap_eV": 2.18, "growth_for_these_energies": {"favours_the_defect": "most", "chemical_potentials_from_elements_at_0_K_eV": {"Bi": -1.56}, "in_equilibrium_with": ["the phases into which the crystal would decompose, in its place", "O₂ gas at 1000 K and 1 bar", "solid Bi₂O₃ from the Materials Project"]}, "opposite_growth": {"chemical_potentials_from_elements_at_0_K_eV": {"Bi": 0.0}, "in_equilibrium_with": ["the phases into which the crystal would decompose, in its place", "elemental Bi"], "adds_to_formation_energy_eV": 1.56}, "unpaired_electrons": {"+3": 0, "+2": 1, "+1": 0, "0": 1, "-1": 0, "-2": 1, "-3": 0}, "capture_of_a_carrier": {"charge_before": -2, "captures": "electron", "zero_phonon_line_eV": 2.02, "relaxation_energy_eV": 1.13, "mean_phonon_energy_meV": 40, "huang_rhys_factor": 28.4, "classical_barrier_to_nonradiative_capture_eV": 0.18, "emission_peak_if_radiative_eV": 0.89, "emission_width_at_300_K_eV": 0.62}}, "structure": {"cell": {"a": 10.306, "b": 3.365, "c": 6.701, "beta": 115.17}, "sites": [["Bi", "4i", 0.2051, 0, 0.2265], ["Mg", "2c", 0, 0, 0.5], ["O", "4i", 0.1679, 0, 0.8056], ["O", "4i", 0.3779, 0, 0.5502]], "relaxed_in": "r²SCAN", "starting_structure": "a calculated one from the Materials Project"}, "ground_state": {"method": "r²SCAN", "program": "our DFT code", "energy_above_hull_meV_per_atom": 49, "magnetic_order": "none"}, "notes_on_the_results": {"notes": ["Aligned by the mean electrostatic potential, HSE06's valence-band top lies 0.50 eV below r²SCAN's, and its conduction-band bottom 0.21 eV above r²SCAN's, whose gap is 2.53 eV with the supercell's settings. These values leave out spin–orbit coupling, which narrows the ground state's gap by 0.08 eV. Unless it is said below, a deep level stays put while those edges move, so its depth changes by that edge's shift.", "At the level (−2/−3) the hole is localised on a single O (one with 2 Bi and 2 Mg neighbours). Its energy is taken from the orbital that it empties, in the distorted cell with that orbital filled, since r²SCAN would spread it out, and moves with the valence-band top from r²SCAN to HSE06.", "At a charge of −3, its 3 nearest O (at first 2.14 to 2.20 Å away) move about 0.35 Å outwards. At a charge of −1, one O atom nearby moves 1.1 Å away from the site, and then has 2 Bi at 2.08 to 2.44 Å and 1 Mg at 2.22 Å, while one other O atom moves 0.5 Å. At a charge of 0, with one unpaired electron and 89% of the atoms' spin on two O, one O atom nearby moves 1.5 Å towards the site, and then has 1 O at 1.38 Å. At a charge of +1, one O atom nearby moves 2.0 Å, into the empty site, and then has 2 O at 1.47 Å. At a charge of +2, with one unpaired electron and 79% of the atoms' spin on three O, one O atom nearby moves 2.0 Å, into the empty site, and then has 2 O at 1.38 Å. At a charge of −2 the defect has the localised hole. 81% of its orbital is on one O. The O's 2 bonds to Mg, of 2.14 Å, lengthen by 0.01 Å, and its 2 bonds to Bi, of 2.37 Å, lengthen by 0.29 Å. The O moves 0.26 Å relative to those neighbours.", "These energies put the crystal 49 meV per atom above its competing phases of other formulas, so it is taken as level with them, which narrows the chemical potentials' range or fixes them.", "At a charge of −2 the defect can capture an electron from the conduction-band bottom, which frees 2.02 eV. The atoms then move, by 3.8 amu^½ Å in mass-weighted distance, and give 1.13 eV to phonons, so the emission peaks at 0.89 eV. Of that relaxation, 0.42 eV is the correction for the cell's size, mostly for the ions' polarisation beyond it. The motion and its forces are only those within the cell. By the forces that set off that motion, the phonons' mean energy is 40 meV, and so the Huang–Rhys factor is 28. That makes the band 0.50 eV wide at half its height in the cold, and 0.62 eV at 300 K. The two states' parabolas cross 0.18 eV up, which is the classical barrier to capture without light. Any error in HSE06's gap passes into these energies. Stiff modes rule the phonons' mean energy, so the Huang–Rhys factor is a lower bound. In our tests in GaN, this method's emission peaks were 0.15 to 0.9 eV too low.", "At a charge of −1 or above, the vacancy's holes can bond the anions around it in many ways. So further starting structures brought those anions together, or moved one towards the empty site. The most promising new structures, if any, were also relaxed in r²SCAN, and count where it finds them clearly lower. A still lower one isn't ruled out. That near the valence-band top, and at so high a charge, (+3/+2) may not lie in the gap at all, given the error of the correction for the cell's size.", "By this method a hole also traps itself in the perfect crystal, by 0.36 eV, so no more than the rest of its depth binds it to the defect.", "O₂ is taken as no richer than at 1000 K and 1 bar, and all else is at 0 K. With the Fermi level less than 0.89 eV below the conduction-band bottom its energy is below zero, so it would form until it had pushed the Fermi level back.", "The size correction reaches 1.7 eV, so the energy at a charge of −3 is less sure. The level (+3/+2) lies inside r²SCAN's own valence band, and would leave the gap if it moved with that edge to HSE06's. By this method, the last hole at a charge of +3 is bound hardly more deeply, if at all, than one that traps itself in the perfect crystal, which gains 0.36 eV with its self-interaction avoided. So it may belong or pass to the host, and that charge may not be stable. The charges +1, 0, −1 and −2 are stable by 0.12 eV at most, which is within this method's error, so they may not all be stable. Its structure at a charge of +3 isn't described here, and may differ by bonds that are broken or made. Only the nearest neighbours are listed, so longer bonds may be left out. In such a compound of Bi, HSE06's gap may be too wide as well as too narrow, and the levels' depths err with it. The edges' error also passes into the formation energies of charged states, and of those with a shallow or localised carrier.", "The remaining notes are on the crystal's structure and ground state.", "The crystal's relaxation began in space group C2/m with 14 atoms in the primitive cell, and ended within 0.03 Å of a smaller cell in that group.", "Another structure of this formula, one built by analogy with a form of MgSb₂O₄, in space group P4_2/mbc, lies 39 meV per atom below the crystal.", "Without spin–orbit coupling, a wide gap in r²SCAN of an oxide of Bi is typically within about 10% of the measured edge of absorption."]}, "run_times": {"this_property": ["Our DFT code, r²SCAN single point, 2 runs (7 atoms): 7 s (108 k-points) and 19 s (450 k-points) on 4 vCPUs.", "Our DFT code, HSE06 single point with band energies (7 atoms, 108 k-points, bands at 3 k-points): 45 s on 16 vCPUs (Intel Xeon).", "Our DFT code, r²SCAN single point with band energies (7 atoms, 225 k-points, bands at 4 k-points): 9 s on 4 vCPUs (Intel Xeon Platinum 8488C).", "Our DFT code, r²SCAN DFPT Γ-point phonons, permittivity and Born charges with their ground state (7 atoms, 108 k-points, further k-points of its own for the field's response): 13 s on 16 vCPUs (AMD EPYC).", "pydefect, finite-size charge corrections, 65 runs: 2 to 6 s each on 4 vCPUs, summing to 3.0 min.", "Its runs, timed or not, include those on the perfect crystal, and any on an element, but not those behind its hull of competing phases."]}}